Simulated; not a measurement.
{"formula": "Pd3Pt3Au2", "space_group": "C2/m", "property": "magnetic ground state among collinear orders", "method": {"name": "r²SCAN", "program": "dft", "known_error": "On metals with no moment on V to Ni or in an f shell in our tests, it told rightly whether a magnet has a net moment or is an antiferromagnet in 4 of 7, gave moments to 7 of 18 that have no magnetic order, and made weak magnets' moments several times too large. Its competing phases and elements may have used any of our builds. Put on one zero, their energies agreed within 0.13 meV per atom in nine of ten, but about one magnetic run in fifty ended in another state."}, "notes": ["The moments are spins alone, and a site's is that within a sphere whose radius is about 0.4 of its atom's shortest bond.", "A label such as Pd1 counts that element's sites, in the structure's order.", "The values with spin–orbit coupling rest on a further run, with no atom moved and the spins started along c. All the others leave it out."], "caution": "Some of these results are doubtful; see the notes after them.", "values": {"magnetic_order": "ferromagnetic", "kind_of_order_is_decided_in_this_method": false, "net_moment_μB_per_formula_unit": 0.6, "magnetisation_T": 0.056, "site_moments_μB": {"Pd1": 0.12, "Pd2": 0.08, "Pt1": 0.1, "Pt2": 0.11}, "spin_polarisation_at_fermi_level_percent": -10, "with_spin_orbit": {"net_spin_moment_μB_per_formula_unit": 0.0}, "without_it_on_the_same_k_points": {"net_spin_moment_μB_per_formula_unit": 0.47}, "list_of_orders": [{"order": "parallel spins", "energy_meV_per_magnetic_atom": 0}, {"order": "no moments", "energy_meV_per_magnetic_atom": 0.4}]}, "structure": {"cell": {"a": 5.651, "b": 11.249, "c": 4.837, "beta": 125.35}, "sites": [["Pd", "2a", 0, 0, 0], ["Pd", "4h", 0, 0.1251, 0.5], ["Pt", "2b", 0, 0.5, 0], ["Pt", "4h", 0, 0.3814, 0.5], ["Au", "4g", 0, 0.2504, 0]], "relaxed_in": "r²SCAN", "starting_structure": "a calculated one from the Alexandria database"}, "ground_state": {"method": "r²SCAN", "program": "dft", "energy_above_hull_meV_per_atom": 57}, "notes_on_the_results": {"notes": ["By their coarse meshes of k-points, the list's energies can be several meV off.", "The polarisation is averaged over about 0.1 eV, and is negative since it favours the minority spin.", "The magnetic order is undecided, since the lowest states are too close to rank with confidence. One of them has no moments, and the values are for another. DFT often gives a metal weak moments that the real one lacks, so this one's may not be real.", "This is the lowest state found from 13 collinear starts. The list's distances and energies, per Pd or Pt atom, are from rougher runs with fewer k-points, on the structure relaxed from parallel spins. With the two compared states relaxed and with the full k-points, the best other state lies 0.2 meV per Pd or Pt atom higher.", "Its states at the Fermi level have no value with spin–orbit coupling, since the ground state and the further runs with it and without it don't all have the same net moment, which may or may not be the coupling's doing.", "The moments vanish in a run with spin–orbit coupling, so the magnetic order that is given may exist only without it."]}}